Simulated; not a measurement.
{"formula": "C3H4ON2S", "space_group": "P-1", "property": "electric field gradients and quadrupole couplings", "method": {"name": "r²SCAN+rVV10", "program": "dft", "known_error": "In our tests on 74 crystals, 83 quadrupole couplings of various elements lay typically 10% from the measured ones, and within 25% four times in five, though small ones can be far off."}, "notes": ["The gradients are for atoms at rest. Vzz is the tensor's principal value of largest size. A coupling is the size of eQVzz/h, for the isotope's tabulated quadrupole moment Q (Stone, IAEA, INDC(NDS)-0833, 2021). A site's number counts its element's sites in the structure's order.", "Our tests had no ²H, and no ¹⁴N in a molecule. Where water or a CH₃, NH₃ or NH₄ group turns, a measured coupling is an average, and can be far smaller.", "The remaining notes are on the crystal's structure and ground state.", "In a crystal of molecules, the gap in r²SCAN+rVV10 was typically 35 to 45% narrower than by G₀W₀ in our tests."], "caution": "Some of these results are doubtful; see the notes after them.", "structure": {"cell": {"a": 3.851, "b": 6.462, "c": 9.109, "alpha": 103.03, "beta": 98.09, "gamma": 93.44}, "sites": [["C", "2i", 0.1046, 0.0287, 0.2926], ["C", "2i", 0.0817, 0.3319, 0.7913], ["C", "2i", 0.276, 0.2071, 0.8933], ["H", "2i", -0.0645, 0.4503, 0.8566], ["H", "2i", 0.2447, 0.8779, 0.8806], ["H", "2i", 0.303, 0.8128, 0.4133], ["H", "2i", 0.2621, 0.4167, 0.7372], ["O", "2i", 0.4936, 0.7264, -0.0039], ["N", "2i", 0.1489, 0.8352, 0.3178], ["N", "2i", 0.1428, -0.0008, 0.8376], ["S", "2i", 0.3042, 0.2637, 0.3921]], "relaxed_in": "r²SCAN+rVV10", "starting_structure": "a measured one from the Crystallography Open Database"}, "values": {"sites": {"C1": {"Vzz_1e21_V_per_m2": 2.49, "asymmetry": 0.92}, "C2": {"Vzz_1e21_V_per_m2": 2.92, "asymmetry": 0.29}, "C3": {"Vzz_1e21_V_per_m2": 3.7, "asymmetry": 0.56}, "H1": {"Vzz_1e21_V_per_m2": 2.66, "asymmetry": 0.07, "isotope": "2H", "quadrupole_coupling_size_MHz": 0.184, "highest_NQR_line_MHz": 0.141}, "H2": {"Vzz_1e21_V_per_m2": 2.85, "asymmetry": 0.16, "isotope": "2H", "quadrupole_coupling_size_MHz": 0.197, "highest_NQR_line_MHz": 0.156}, "H3": {"Vzz_1e21_V_per_m2": 2.96, "asymmetry": 0.19, "isotope": "2H", "quadrupole_coupling_size_MHz": 0.205, "highest_NQR_line_MHz": 0.163}, "H4": {"Vzz_1e21_V_per_m2": 2.64, "asymmetry": 0.04, "isotope": "2H", "quadrupole_coupling_size_MHz": 0.182, "highest_NQR_line_MHz": 0.139}, "O": {"Vzz_1e21_V_per_m2": -14.6, "asymmetry": 0.27, "isotope": "17O", "quadrupole_coupling_size_MHz": 9.02, "highest_NQR_line_MHz": 2.67}, "N1": {"Vzz_1e21_V_per_m2": -7.62, "asymmetry": 0.38, "Vzz_axis": "at 87° to the line to its nearest atom, an H", "isotope": "14N", "quadrupole_coupling_size_MHz": 3.76, "highest_NQR_line_MHz": 3.18}, "N2": {"Vzz_1e21_V_per_m2": -5.65, "asymmetry": 0.43, "Vzz_axis": "at 87° to the line to its nearest atom, an H", "isotope": "14N", "quadrupole_coupling_size_MHz": 2.79, "highest_NQR_line_MHz": 2.4}, "S": {"Vzz_1e21_V_per_m2": 20.1, "asymmetry": 0.69, "isotope": "33S", "quadrupole_coupling_size_MHz": 33.8, "highest_NQR_line_MHz": 18.2}}}, "ground_state": {"method": "r²SCAN+rVV10", "program": "dft", "energy_above_hull_meV_per_atom": 120, "magnetic_order": "none"}, "notes_on_the_results": {"notes": ["By Löwdin's projections, N1's p orbital along the axis of Vzz holds 1.59 electrons, and the two across it 1.23 each on average; N2's p orbital along the axis of Vzz holds 1.54 electrons, and the two across it 1.25 each on average. These counts move charge from anions to cations, so they compare only between sites with like neighbours, and to about 0.03 electron. In our tests such counts followed large changes of a gradient, but not always those of about 10%.", "Where the asymmetry is near 1, Vzz's sign and axis say little.", "The remaining notes are on the crystal's structure and ground state.", "Its volume ends 6% smaller than in the measured structure from which it began. The calculation leaves out thermal and zero-point expansion."]}, "run_times": {"this_property": ["r²SCAN+rVV10 single point with electric field gradients (22 atoms, 200 k-points): 10 s on 16 vCPUs (AMD EPYC).", "r²SCAN+rVV10 single point (22 atoms, 200 k-points): 12 s on 16 vCPUs (AMD EPYC).", "Together these used 5.9 vCPU-minutes."]}}